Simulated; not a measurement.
{"formula": "NbV2S6", "space_group": "C2/m", "property": "one free layer's structure and bands, and the energy to peel it off the crystal", "method": {"name": "r²SCAN+rVV10", "program": "dft", "known_error": "Layers with moments or a Hubbard U are all but untested against measurement, and in our tests of r²SCAN+rVV10 on others its exfoliation energies lay within the wide scatter of measurements for three crystals and 35% under the one measurement for a fourth, and of gapless layers only graphene has been compared, whose work function it put 0.3 eV too low."}, "notes": ["The layer's values leave out spin–orbit coupling.", "The free layer keeps the order of spins that it has within the crystal, and no other was tried.", "r²SCAN can give a metal moments that the real one lacks, so the layer's may be false, and so may the bands that it has with them.", "The shortest contact between the crystal's layers is S–S.", "The layer was relaxed with about 14 Å of vacuum between its images, keeping its symmetry, and wasn't tested for distortions or unstable vibrations. Its cell is converged to about 0.3% by its stress, with any steps made between relaxations in fixed cells.", "The space group and the ground state are the bulk crystal's, as are the sizes of the errors in the later notes, though their warnings about the method hold for the layer too.", "The remaining notes are on the crystal's structure and ground state.", "Without a U, r²SCAN+rVV10 can turn an insulating sulfide or selenide with moments into a metal, as r²SCAN did GaV₄S₈ in our tests, though most such metals had no gap in HSE06 either.", "r²SCAN+rVV10 can give a metal moments that are too large, or that the real one lacks, and can choose the wrong order."], "caution": "Some of these results are doubtful; see the notes after them.", "structure": {"free_layer": {"layer_group_in_its_standard_setting": "c2/m11", "cell": {"a": 3.324, "b": 8.773, "gamma": 100.92}, "columns": ["element", "x", "y", "height_Å", "moment_within_its_sphere_μB"], "atoms": [["Nb", 0.0, 0.0, 0.0, 0.09], ["V", 0.3271, 0.6542, -0.044, 1.19], ["V", 0.6729, 0.3458, 0.044, 1.19], ["S", 0.5599, 0.1197, -1.475, -0.04], ["S", 0.8855, 0.771, -1.443, -0.05], ["S", 0.2214, 0.4427, -1.441, -0.09], ["S", 0.7786, 0.5573, 1.441, -0.09], ["S", 0.1145, 0.229, 1.443, -0.05], ["S", 0.4401, 0.8803, 1.475, -0.04]], "relaxed_in": "r²SCAN+rVV10"}, "bulk_crystal": {"cell": {"a": 15.25, "b": 3.324, "c": 7.113, "beta": 108.57}, "sites": [["Nb", "2a", 0, 0, 0], ["V", "4i", 0.3257, 0, 0.6584], ["S", "4i", 0.1689, 0, 0.0959], ["S", "4i", 0.1672, 0, 0.5756], ["S", "4i", 0.4958, 0, 0.7448]], "relaxed_in": "r²SCAN+rVV10", "starting_structure": "a calculated one from the Alexandria database"}}, "values": {"exfoliation_energy_meV_per_Å2": 21.2, "exfoliation_energy_meV_per_atom": 67, "exfoliation_energy_from_a_better_stacking_meV_per_Å2": 23.5, "layer_band_gap_eV": 0.0, "layer_states_at_fermi_level_per_eV_per_atom": 0.43, "layer_work_function_eV": 5.72, "layer_magnetic_order": "ferromagnetic", "layer_net_moment_μB_per_formula_unit": 2.65, "layer_thickness_between_outermost_nuclei_Å": 2.95, "layer_strain_when_freed_percent": 0.0, "layer_spacing_in_the_crystal_Å": 5.97, "shortest_contact_between_layers_Å": 3.52}, "ground_state": {"method": "r²SCAN+rVV10", "program": "dft", "energy_above_hull_meV_per_atom": 56, "magnetic_order": "ferromagnetic", "kind_of_order_is_decided_in_this_method": false}, "notes_on_the_results": {"notes": ["By an estimate from runs of rigid layers, the crystal would gain 2.3 meV/Å² by sliding its layers to another stacking.", "The remaining notes are on the crystal's structure and ground state.", "The search of magnetic orders also led to another form, with space group P-1 and 19.35 Å³ per atom, which is 10 meV per atom lower, and which the energy above the hull doesn't count.", "The magnetic order is undecided, since the lowest states are too close to rank with confidence."]}, "run_times": {"this_property": ["r²SCAN+rVV10 single point, 10 runs (9 atoms, spin-polarised): from 28 s (119 k-points, cell with vacuum) to 1.7 min (1,309 k-points) on 16 vCPUs (AMD EPYC), summing to 9.1 min.", "r²SCAN+rVV10 relaxation in a fixed cell, 3 runs (9 atoms, 119 k-points, spin-polarised, cell with vacuum): from 28 s (4 steps) to 47 s (5 steps) on 16 vCPUs (AMD EPYC), summing to 1.7 min.", "r²SCAN+rVV10 single point with band energies (9 atoms, 119 k-points, bands at 157 k-points, spin-polarised, cell with vacuum): 31 s on 16 vCPUs (AMD EPYC).", "Together these used 3.0 vCPU-hours."]}}